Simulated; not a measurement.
{"formula": "BaSrCu2Se2F2", "space_group": "P4mm", "property": "point defect", "of": {"defect": "K on Ba's site"}, "method": {"name": "r²SCAN supercell at one k-point, searched from several starting structures in PBEsol, corrected for its size, and set against HSE06's band edges", "program": "VASP 6.6.1, with our DFT code for the band edges and the permittivity, and pydefect 0.10.1 for the correction", "known_error": "Twenty-four acceptors' levels were 0.26 eV from measured ones on average, and mostly too deep; formation energies were 0.5 eV off for Schottky and Frenkel pairs, nearly all in halides, and a like calculation of neutral oxygen vacancies was 0.8 eV off."}, "notes": ["Charges from +1 to −1 were calculated, in a supercell of 64 atoms whose images lie 11.7 Å apart. There, at one mean-value k-point, away from Γ, VASP relaxed eight defect structures with PBEsol, and then, with r²SCAN, the best at each charge that the defect held. A relaxation stops, often at its first step in the second functional, once it is predicted to gain under 4 meV more in the first or 8 meV in the second, and that gain is counted. One that runs out of steps may have up to 50 meV left. The size correction (after Kumagai and Oba) uses a static permittivity of 11.9 to 13.1 by axis.", "Only the nearest neighbours are listed, so longer bonds may be left out.", "The remaining notes are on the crystal's structure and ground state.", "r²SCAN puts Cu's and Ag's filled d levels too high, so such a compound's gap is typically 0.6 to 1.1 eV too narrow, and can close."], "caution": "Some of these results are doubtful; see the notes after them.", "structure": {"cell": {"a": 4.134, "c": 9.022}, "sites": [["Ba", "1a", 0, 0, 0], ["Sr", "1b", 0.5, 0.5, 0.3323], ["Cu", "2c", 0.5, 0, 0.659], ["Se", "1a", 0, 0, 0.501], ["Se", "1b", 0.5, 0.5, 0.8199], ["F", "2c", 0.5, 0, 0.1803]], "relaxed_in": "r²SCAN", "starting_structure": "a calculated one from the Open Quantum Materials Database"}, "values": {"stable_charges": null, "transition_levels": null, "formation_energy_with_fermi_level_at_valence_band_top_eV": null, "formation_energy_with_fermi_level_in_mid_gap_eV": null}, "ground_state": {"method": "r²SCAN", "program": "our DFT code", "energy_above_hull_meV_per_atom": 6, "magnetic_order": "none"}, "notes_on_the_results": {"notes": ["The band edges are HSE06's, by our DFT code, 2.5 eV apart. Aligned by the mean electrostatic potential, HSE06's valence-band top lies 0.63 eV below r²SCAN's, and its conduction-band bottom 0.09 eV above r²SCAN's, whose gap is 1.80 eV with the supercell's settings. Unless it is said below, a deep level stays put while those edges move, so its depth changes by that edge's shift.", "The defect's levels aren't settled, since at a charge of +1 a run didn't finish or didn't settle.", "The study goes on without counting those runs of the defect, so none of the numbers below is settled. That leaves no calculated state at a charge of +1, though one there may be stable. It may lie far lower, so any formation energy below may be far too high, and any charge beyond those that were calculated is a guess. As the Fermi level rises through the gap, the defect's charge goes from 0 to −1. (0/−1) is shallow: no deeper state of its hole was found, and a hydrogen-like model with a calculated band mass of 1.2 free-electron masses binds it by roughly 0.1 eV.", "At a charge of −1, it has 4 F at 2.65 Å and 4 Se at 3.38 Å, where Ba had 4 F at 2.63 Å and 4 Se at 3.34 Å.", "Formation energy, not settled: −0.49 eV with the Fermi level in mid-gap (0.67 eV at the valence-band top and −1.76 eV at the conduction-band bottom), under the conditions of growth that favour the defect most, with chemical potentials, counted from the elements at 0 K, of −2.16 eV for K and −4.24 eV for Ba, in equilibrium with solid BaCuSeF from the Materials Project, solid SrCuSeF from the Materials Project, solid SrF₂ from the Materials Project and solid KCu₂Se₂ from the Materials Project. Where the energy is below zero, the defect would form until it had moved the Fermi level. These energies put the crystal 6 meV per atom above its competing phases of other formulas, which is within the functional's error, so it is taken as level with them, which narrows the chemical potentials' range or fixes them.", "At a charge of +1 at least one starting structure didn't settle, or rearranged the whole cell, and is left out."]}, "run_times": {"this_property": ["Our DFT code, r²SCAN single point (8 atoms, 64 k-points): 7 s on 4 vCPUs (Intel Xeon).", "Our DFT code, HSE06 single point (8 atoms, 64 k-points): 15 s on 16 vCPUs (AMD EPYC).", "Our DFT code, r²SCAN single point with band energies (8 atoms, 128 k-points, bands at 4 k-points): 12 s on 4 vCPUs (Intel Xeon).", "Our DFT code, r²SCAN DFPT Γ-point phonons, permittivity and Born charges with their ground state (8 atoms, 100 k-points, further k-points of its own for the field's response): 36 s on 16 vCPUs (AMD EPYC).", "pydefect, finite-size charge corrections, 6 runs: 1 to 3 s each on 4 vCPUs, summing to 9 s.", "Its runs, timed or not, include those on the perfect crystal, and any on an element, but not those behind its hull of competing phases."]}}